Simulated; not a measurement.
{"series": "CF3CCHC(CF3)O*, on the clean faces of conductors", "what_changes": "the face", "about": "These values are gathered from the members' own records, and the series may have further members that aren't given here. A pair of members is compared in the methods that have both. The methods disagree on it if two put it in opposite orders, each by more than any stated margin, and it's otherwise too close to tell if one is within that margin. Signs are counted likewise. A percentage is null where the mean size is within the margin. Agreement between methods doesn't show that they're right.", "quantities": [{"quantity": "the energy of H2O(g) + 5 CH4(g) + 6 HF(g) → CF3CCHC(CF3)O* + 13.5 H2(g), in eV", "methods_and_checks": ["Plane-wave PAW DFT. rev-vdW-DF2 made the structures and vibrations, from starts that learned potentials proposed, and r²SCAN+rVV10, optB88-vdW and RPBE are single points on those structures. optB88-vdW is close kin to rev-vdW-DF2, so their agreement shows little, and RPBE has no dispersion, so it binds large fragments too weakly. A star marks what is adsorbed. Each fragment is alone in its cell on a clean face, where a film that grows is crowded and rough. Energies are electronic, with no zero-point energy unless they say so. Against 9 binding energies of H, O and small molecules on Ru, Rh and Ir, derived from measurements, the mean absolute error was 0.33 eV (29% of the mean size) in rev-vdW-DF2, 0.49 (43%) in r²SCAN+rVV10, 0.33 (29%) in optB88-vdW and 0.29 (25%) in RPBE. In rev-vdW-DF2, all of them were too strong. RPBE's error is mostly that of NH₃ and two alkanes, which it binds too weakly or not at all. In rev-vdW-DF2, 7 differences between them of over 0.2 eV (0.61 on average) were 25% off, and 100% had the right sign. So rev-vdW-DF2 missed our pass mark (0.2 eV and 25%, with differences under 50% off and 85% right in sign). Trends between faces are barely tested. No measured case had a halogen, a precursor or a large ligand, or was on Mo or a compound."], "members": [{"member": "θ-CuAl₂(001)", "note": "It moves an atom of the slab by 0.78 Å, so it doesn't simply lie on the face as that was cut. In DFT 1 of its 4 starts didn't stay whole, and the lowest of those became CF2CCHC(CF3)O* + F*, so this minimum may be a high and short-lived one, whose energy is no guide to how strongly the face binds it.", "rev-vdW-DF2": 7.12, "r²SCAN+rVV10": 7.72, "optB88-vdW": 6.63, "RPBE": 9.79}, {"member": "θ-CuAl₂(101)", "rev-vdW-DF2": 7.8, "r²SCAN+rVV10": 8.46, "optB88-vdW": 7.37, "RPBE": 10.5}], "agreement": {"margin": 0.05, "all methods but RPBE": {"on_each_member's_sign": {"agree": 2, "disagree": 0}, "on_each_pair's_order": {"agree": 1, "disagree": 0}}, "all methods": {"on_each_member's_sign": {"agree": 2, "disagree": 0}, "on_each_pair's_order": {"agree": 1, "disagree": 0}}, "r²SCAN+rVV10 against rev-vdW-DF2": {"on_each_member's_sign": {"agree": 2, "disagree": 0}, "on_each_pair's_order": {"agree": 1, "disagree": 0}, "mean_difference": 0.63, "mean_absolute_difference_as_percent_of_the_mean_size": 8.4, "mean_absolute_difference_in_changes_between_members_as_percent_of_their_mean_size": 8.8}, "optB88-vdW against rev-vdW-DF2": {"on_each_member's_sign": {"agree": 2, "disagree": 0}, "on_each_pair's_order": {"agree": 1, "disagree": 0}, "mean_difference": -0.46, "mean_absolute_difference_as_percent_of_the_mean_size": 6.2, "mean_absolute_difference_in_changes_between_members_as_percent_of_their_mean_size": 8.8}, "RPBE against rev-vdW-DF2": {"on_each_member's_sign": {"agree": 2, "disagree": 0}, "on_each_pair's_order": {"agree": 1, "disagree": 0}, "mean_difference": 2.68, "mean_absolute_difference_as_percent_of_the_mean_size": 36.0, "mean_absolute_difference_in_changes_between_members_as_percent_of_their_mean_size": 4.4}}}]}